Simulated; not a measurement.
{"formula": "CeO2", "space_group": "Fm-3m", "property": "the volume at which its energy is least, and the bulk modulus", "method": {"name": "AFQMC on the volume, starting from the crystal as relaxed in r²SCAN", "program": "Our DFT code; VASP 6.6.1", "by_quantity": ["bulk modulus: AFQMC, under hydrostatic pressure; in a supercell of 6 atoms, carried to the infinite crystal by the RPA", "volume: AFQMC; in a supercell of 6 atoms, carried to the infinite crystal by the RPA"], "in_general": "Auxiliary-field quantum Monte Carlo (AFQMC), without a constraint, in a supercell of up to 168 electrons, carried to the infinite crystal by Hartree–Fock and the random-phase approximation (RPA). It takes three volumes, without vibrations. For twelve simple crystals its volumes lay 0.9% above the measurements in Goldzak et al. (2022) on average, and r²SCAN's 1.2%. Its bulk moduli missed by 2% (at most 8%), and r²SCAN's by 3%. Our DFT code does the random walk, with harder atomic datasets than a ground state's, at their own cutoff. VASP gives Hartree–Fock and the RPA. Our own scripts choose the supercells, extrapolate in the basis and the k-mesh, and add the parts.", "caveats": ["Our DFT code calculated the energy by auxiliary-field quantum Monte Carlo (AFQMC) at 12.12, 13.40 and 14.81 Å³ per atom, in a supercell of 6 atoms at one k-point, with a basis made from PBEsol's orbitals. VASP carried it to the infinite crystal by the random-phase approximation (RPA) on Hartree–Fock orbitals.", "The errors are judged from the walk's noise, and from our tests on other crystals against measurements and in larger supercells."]}, "notes": ["Our DFT code calculated the energy by auxiliary-field quantum Monte Carlo (AFQMC) at 12.12, 13.40 and 14.81 Å³ per atom, in a supercell of 6 atoms at one k-point, with a basis made from PBEsol's orbitals. VASP carried it to the infinite crystal by the random-phase approximation (RPA) on Hartree–Fock orbitals.", "The errors are judged from the walk's noise, and from our tests on other crystals against measurements and in larger supercells. The curve's shape is r²SCAN's: the volume takes only its slope from AFQMC, and the bulk modulus its curvature too."], "structure": {"cell": {"a": 5.438}, "sites": [["Ce", "4a", 0, 0, 0], ["O", "8c", 0.25, 0.25, 0.25]], "relaxed_in": "r²SCAN", "starting_structure": "a measured one from the Crystallography Open Database"}, "values": {"volume_by_AFQMC_in_Å³_per_atom": 13.13, "correction_by_AFQMC_to_the_volume_in_%": -2, "bulk_modulus_by_AFQMC_in_GPa": 227}, "notes_on_the_results": {"notes": ["Volume by AFQMC: 13.13 ± 0.16 Å³ per atom, with the atoms at rest, which is 2.0% smaller than r²SCAN's 13.40. That makes a = 5.402 ± 0.021 Å.", "Bulk modulus by AFQMC: 227 ± 16 GPa, at that volume. On the same path r²SCAN gives 191 GPa, at its own volume.", "From the smallest volume to the largest, AFQMC's energy changes by 52 meV per atom, and r²SCAN's by −12. Of AFQMC's, Hartree–Fock gives −43, the RPA's correlation 148 and the walk −53.", "Found in the same way, and set against r²SCAN's, the volume with Hartree–Fock alone is about 1% larger, and with the RPA on Hartree–Fock orbitals it is about 3% smaller."], "on_the_method": {"uncertainty_of_the_calculation": {"bulk modulus": "16 GPa", "volume": "0.16 Å³ per atom"}}}, "run_times": {"this_calculation": ["Our DFT code, PBEsol ground state (3 atoms, 80 k-points): 4 s on 4 vCPUs (Intel Xeon).", "Our DFT code, r²SCAN relaxation in a fixed cell, 3 runs (3 atoms, 1,024 k-points, 1 step): 4 s each on 4 vCPUs (Intel Xeon), summing to 12 s.", "Our DFT code, free-projection AFQMC energy with its PBEsol orbitals, 3 runs (6 atoms, 1 k-point, 44 correlated electrons, 143 orbitals): from 4.1 min (statistical error of 2.0 meV per atom) to 9.8 min (statistical error of 2.3 meV per atom) on 16 vCPUs (Intel Xeon), summing to 18 min."]}}